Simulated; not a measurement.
{"formula": "Ce3Pt3In2Sn", "space_group": "Amm2", "property": "Mössbauer parameters", "of": {"nucleus": "119Sn"}, "method": {"name": "r²SCAN", "program": "dft", "known_error": "In our tests its isomer shifts missed 27 measured ones by 0.12 mm/s on average, and its splittings were typically a quarter off, and too large for tin(II)."}, "notes": ["The parameters are for atoms at rest. Velocities are for the γ ray of 23.87 keV. The splitting has the sign of eQVzz, for the excited level's tabulated quadrupole moment Q of −132 mb (Stone, IAEA, INDC(NDS)-0833, 2021).", "The hyperfine field rests on the calculated magnetic order, leaves out its orbital and dipolar parts, and isn't given as a value. At Sb in Pd₂MnSb it was 15% too large (Phys. Rev. C 13, OSTI 7362589).", "The isomer shift is against CaSnO₃ or SnO₂, from the density at the nucleus by a straight line that is fitted to the measured shifts of 27 sites. How well it ranks similar crystals hasn't been tested.", "Spin–orbit coupling is left out, which can move the gradients at and beside Ce, Pt, In and Sn. In our tests it moved some heavy elements' by next to nothing, and Bi's in Bi₂Se₃ by over half.", "The gradients are those of the magnetic state, whose order, uneven filling of the orbitals or slight distortion can give a site a gradient or an asymmetry that the structure's symmetry forbids.", "The remaining notes are on the crystal's structure and ground state.", "r²SCAN leaves the 4f electron of trivalent Ce at the Fermi level, which can make an insulator a metal. A partly filled 4f shell has several states in r²SCAN, and a calculation can end in one that is up to 0.1 eV per atom above the lowest.", "r²SCAN can give a metal moments that are too large, or that the real one lacks, and can choose the wrong order."], "caution": "The crystal's structure or ground state is in some doubt; see the notes after the results.", "structure": {"cell": {"a": 4.143, "b": 13.192, "c": 7.607}, "sites": [["Ce", "2a", 0, 0, 0], ["Ce", "4d", 0, 0.2076, 0.3789], ["Pt", "2a", 0, 0, 0.5819], ["Pt", "4e", 0.5, 0.1669, 0.0859], ["In", "4e", 0.5, 0.124, 0.7109], ["Sn", "2b", 0.5, 0, 0.3374]], "relaxed_in": "r²SCAN", "starting_structure": "a calculated one from the Open Quantum Materials Database"}, "values": {"sites": {"Sn": {"isomer_shift_mm_per_s": 1.78, "quadrupole_splitting_mm_per_s": -0.76, "Vzz_1e21_V_per_m2": 8.87, "asymmetry": 0.47, "Vzz_axis": "along c", "contact_hyperfine_field_T": null}}}, "ground_state": {"method": "r²SCAN", "program": "dft", "energy_above_hull_meV_per_atom": 0, "magnetic_order": "antiferromagnetic", "kind_of_order_is_decided_in_this_method": false}, "notes_on_the_results": {"notes": ["At Sn the calculation gives a contact hyperfine field of zero.", "By Löwdin's projections, Sn's valence shell holds 1.35 s and 2.86 p electrons, of which the p orbital along the axis of Vzz holds 0.87 electrons, and the two across it 1.00 each on average. These counts move charge from anions to cations, so they compare only between sites with like neighbours, and to about 0.03 electron. In our tests an imbalance of under 0.2 electron followed the gradient poorly. In a few test crystals an s electron was worth about +3.6 mm/s of shift, and a p electron −0.4.", "The remaining notes are on the crystal's structure and ground state.", "The magnetic order is undecided, since the lowest states are too close to rank with confidence."]}, "run_times": {"this_property": ["r²SCAN single point with electric field gradients, 2 runs (18 atoms, spin-polarised): 9.9 min (240 k-points) and 14 min (480 k-points) on 16 vCPUs (Intel Xeon).", "r²SCAN single point (18 atoms, 240 k-points, spin-polarised): 7.4 min on 16 vCPUs (Intel Xeon).", "Together these used 8.4 vCPU-hours."]}}